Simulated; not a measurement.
{"material": "amorphous SiO₂/largely crystalline HfO₂ with an oxide layer of 75% Pa and 25% Eu", "family": "dipole layers between amorphous silica and largely crystalline hafnia", "design": {"dopant": "Pa", "codopant": "Eu", "share": 25}, "added_cations_1e14_per_cm2": {"Eu": 1.81, "Pa": 5.44}, "method": "Learned potentials made this structure. NEP89 quenched the two films, and PET-MAD relaxed them, and then, with every mass set to 25 u, melted the middle of the stack at 5000 K, held it at 3200 K for 4.5 ps, cooled it to 1400 K in 9 ps and then to 100 K, and relaxed it. r²SCAN in VASP at 420 eV (PAW, Γ point, dipole correction) then relaxed it for up to 12 steps, towards 0.12 eV/Å. Atoms tagged 0 stayed where the potentials put them, and those tagged 2 moved as one body. A threshold shift is the vacuum step of a blank, which is the same stack with a layer of HfO₂, less this stack's. The learned potential is poor for open 4f shells, so it melted Y in place of Eu, and only the DFT relaxation tells the two apart. There Eu is trivalent, with its 4f electrons held in the core, so their levels are left out of the gap. Our DFT code has no PAW file of Eu, Gd or Yb with 4f in the core, so VASP calculated these cells. The undoped ones are our DFT code's.", "check_against_measurements": "This method missed its check: for six elements, differences between mean shifts were 0.32 V off, where 0.25 was allowed and predicting no change gives 0.44. That supports a large change's direction, and not its size. The other quantities are unchecked. No measured shift was compared for Eu. No measured shift was compared for Pa.", "limits": "There is no silicon channel, gate metal or fixed charge, and the layer was put at the interface by hand. The potentials have no explicit long-range electrostatics. PET-MAD's energies favour large dipoles more than r²SCAN's do, so it probably exaggerates differences between layers. The slab's free faces can set its gap. The melt's height is fixed by an assumed volume for each oxide, which the added thickness mostly repeats.", "note": "This is one small glass. Its step scatters from glass to glass by 0.6 to 1.2 V, depending on the layer, so only the mean of many is a prediction. A state's shares are of its weight inside VASP's PAW spheres, and another division would give other shares.", "zero_of_the_shifts": "The blank only adds HfO₂ to HfO₂, which should shift nothing, yet its vacuum step lies 0.26 ± 0.05 V from that of the stack with no layer, for an unknown cause. So the zero of these shifts is unsure by about that much, and those from the blank were mostly more negative than the measured ones.", "threshold_shift_of_all_cells_V": {"mean": -0.34, "standard_error": 0.055, "cells": 128, "mean_from_the_stack_with_no_layer": -0.075}, "r2SCAN": {"vacuum_step_hafnia_less_silica_eV": -0.84, "slab_gap_eV": 2.488, "highest_filled_state_shares": {"O": 0.91, "Si": 0.0, "Hf": 0.07, "Pa": 0.01, "Eu": 0.0}, "lowest_empty_state_shares": {"O": 0.02, "Si": 0.0, "Hf": 0.0, "Pa": 0.97, "Eu": 0.0}, "threshold_shift_V": 0.073, "largest_force_left_eV_per_angstrom": 0.175, "dopants": {"Eu": {"effective_coordination_number": 6.58, "oxygen_bond_angstrom": 2.397, "share_of_its_oxygens_on_Si": 0.14, "share_of_its_oxygens_on_Hf": 0.79}, "Pa": {"effective_coordination_number": 5.27, "oxygen_bond_angstrom": 2.167, "share_of_its_oxygens_on_Si": 0.27, "share_of_its_oxygens_on_Hf": 0.65}}, "Si_O_Si_bridges": 43, "oxygens_on_one_Si": 10, "O_O_bonds": 0}, "structure_from_the_learned_potentials": {"cell_angstrom": [10.5, 10.5, 30.0], "elements": "O Si Si O O Si Si O O Si O O O O O O Si Si O O O O O Si O O O O O Si O O Si Si Si O O O O O Si O Si O O Si O Si O O O O O O Si Si Si O Si O Si O O O O O Si Si Si O O O O O Hf O O O O O Hf O Hf O Hf O O O O Hf O O O O O Hf O Hf Hf O Hf O O Hf Hf O O O O Hf O O Hf O O Hf Hf O Hf Hf O Hf Hf O O O Hf O O O O Hf O Hf O O Hf Hf O O O O O O Pa O O Pa O O Pa Pa Eu Pa O O O O O O O O O O Eu O O Pa O O", "tags": "10001001011011011111001100001111101001110010110010011001110010110010011122221221212122121122222112222121121211221221121211111121211221122211111111111111111111111111111111", "positions_angstrom": [[0.805, 3.036, 12.331], [0.858, 0.258, 6.812], [0.683, 7.931, 6.464], [0.767, 7.976, 8.094], [6.842, 3.096, 13.519], [5.648, 7.048, 6.719], [1.409, 3.101, 6.877], [3.136, 10.143, 12.345], [6.904, 7.275, 5.666], [0.308, 2.776, 13.871], [7.616, 8.851, 11.406], [8.52, 2.298, 8.34], [6.306, 1.904, 10.146], [6.271, 7.659, 14.785], [2.857, 6.079, 8.184], [4.669, 8.309, 11.322], [2.245, 6.644, 13.645], [6.04, 9.266, 11.2], [10.223, 5.313, 11.541], [2.186, 8.895, 10.172], [10.346, 3.455, 6.619], [1.143, 9.414, 5.93], [1.674, 2.667, 14.786], [8.982, 9.784, 11.138], [4.306, 6.373, 6.063], [8.108, 4.556, 7.118], [7.948, 8.412, 7.751], [8.141, 2.042, 5.866], [3.608, 6.912, 14.521], [7.981, 2.094, 9.888], [1.294, 9.962, 14.887], [2.006, 4.646, 10.442], [6.392, 4.384, 12.729], [8.178, 8.204, 6.13], [5.178, 6.488, 14.835], [1.36, 10.481, 8.335], [1.685, 6.778, 5.936], [4.148, 3.643, 9.218], [6.082, 9.631, 9.631], [2.244, 7.688, 12.435], [8.206, 0.493, 6.42], [6.148, 6.028, 7.867], [4.401, 0.232, 13.179], [6.993, 0.261, 7.515], [2.538, 3.197, 18.627], [3.067, 8.75, 11.513], [1.627, 2.932, 8.464], [8.802, 3.104, 6.943], [10.018, 9.193, 10.014], [5.395, 8.51, 7.448], [6.852, 3.969, 9.369], [8.736, 3.265, 10.783], [2.098, 5.172, 12.963], [9.749, 0.4, 6.934], [2.838, 5.842, 6.59], [5.524, 3.339, 10.071], [8.752, 4.889, 10.964], [7.638, 5.264, 12.116], [6.639, 9.308, 8.183], [1.596, 1.596, 6.244], [1.132, 4.532, 11.798], [2.412, 4.269, 6.304], [4.496, 8.643, 16.994], [8.523, 0.697, 10.478], [9.667, 7.594, 5.941], [8.064, 9.692, 5.425], [2.654, 4.313, 9.025], [0.899, 9.18, 9.185], [7.376, 5.182, 8.435], [8.461, 5.732, 9.559], [4.163, 1.819, 13.402], [5.334, 4.028, 11.518], [4.623, 6.632, 22.763], [4.293, 8.382, 24.574], [3.144, 10.132, 24.148], [7.102, 4.882, 24.528], [3.304, 6.586, 18.818], [9.546, 8.385, 24.572], [7.144, 10.136, 22.569], [8.21, 1.526, 19.711], [0.481, 1.383, 23.042], [8.9, 7.171, 16.993], [5.737, 4.882, 23.05], [0.592, 1.304, 20.956], [3.147, 3.132, 24.146], [1.85, 4.888, 24.524], [7.919, 4.718, 18.769], [7.15, 6.626, 22.567], [8.654, 4.745, 21.025], [7.044, 10.346, 20.37], [4.62, 3.132, 22.755], [4.619, 10.135, 22.764], [9.872, 6.636, 22.759], [1.848, 1.383, 24.514], [9.545, 4.888, 24.575], [1.893, 10.188, 20.371], [3.299, 8.514, 20.483], [8.4, 6.633, 24.152], [5.736, 1.385, 23.053], [9.543, 1.378, 24.57], [8.399, 3.134, 24.157], [5.968, 1.532, 20.914], [1.895, 3.136, 22.562], [1.653, 2.916, 20.42], [6.336, 4.833, 17.484], [7.151, 3.133, 22.57], [5.58, 10.149, 19.041], [9.871, 3.137, 22.766], [5.825, 3.323, 18.757], [9.439, 0.751, 18.204], [9.865, 10.133, 22.753], [7.104, 8.382, 24.52], [9.82, 5.16, 19.462], [1.895, 10.13, 22.561], [1.9, 6.632, 22.562], [7.191, 3.272, 20.361], [7.159, 6.44, 20.44], [4.29, 1.387, 24.574], [4.742, 8.284, 19.035], [3.147, 6.632, 24.15], [9.268, 2.369, 16.946], [9.737, 9.909, 14.487], [2.003, 6.9, 20.478], [0.713, 6.703, 18.915], [1.027, 4.958, 20.841], [9.293, 7.904, 14.414], [0.486, 4.887, 23.047], [0.262, 5.142, 17.03], [1.852, 8.385, 24.519], [8.299, 9.559, 19.004], [8.923, 7.079, 19.768], [8.399, 10.132, 24.15], [7.101, 1.387, 24.529], [9.816, 8.299, 18.365], [9.834, 1.546, 14.223], [4.292, 4.878, 24.569], [0.485, 8.386, 23.044], [5.733, 8.384, 23.05], [0.787, 8.384, 20.973], [3.064, 1.412, 20.487], [5.971, 4.865, 20.965], [6.53, 0.828, 16.702], [6.044, 6.686, 18.716], [0.957, 1.058, 17.261], [9.31, 6.063, 15.286], [5.651, 3.308, 16.054], [4.996, 5.903, 16.321], [2.284, 6.465, 16.924], [7.738, 4.804, 15.997], [2.997, 10.203, 18.492], [6.404, 9.53, 15.934], [2.554, 10.137, 16.436], [4.403, 1.652, 18.785], [0.913, 3.09, 17.036], [2.77, 4.505, 16.309], [5.454, 5.295, 13.743], [4.545, 10.088, 14.671], [0.328, 9.996, 19.056], [9.775, 9.9, 12.506], [9.318, 9.873, 16.697], [1.178, 6.652, 14.869], [5.729, 10.442, 12.277], [0.016, 3.224, 19.129], [7.705, 10.463, 14.583], [7.794, 2.275, 15.263], [6.182, 8.314, 20.81], [1.373, 8.292, 17.085], [3.949, 3.151, 14.998], [9.993, 4.091, 14.421], [3.566, 1.635, 16.513]]}, "structure_after_r2SCAN": {"cell_angstrom": [10.5, 10.5, 30.0], "elements": "O Si Si O O Si Si O O Si O O O O O O Si Si O O O O O Si O O O O O Si O O Si Si Si O O O O O Si O Si O O Si O Si O O O O O O Si Si Si O Si O Si O O O O O Si Si Si O O O O O Hf O O O O O Hf O Hf O Hf O O O O Hf O O O O O Hf O Hf Hf O Hf O O Hf Hf O O O O Hf O O Hf O O Hf Hf O Hf Hf O Hf Hf O O O Hf O O O O Hf O Hf O O Hf Hf O O O O O O Pa O O Pa O O Pa Pa Eu Pa O O O O O O O O O O Eu O O Pa O O", "tags": "10001001011011011111001100001111101001110010110010011001110010110010011122221221212122121122222112222121121211221221121211111121211221122211111111111111111111111111111111", "positions_angstrom": [[0.854, 3.144, 12.273], [0.858, 0.258, 6.812], [0.683, 7.931, 6.464], [0.767, 7.976, 8.094], [6.589, 3.209, 13.639], [5.648, 7.048, 6.719], [1.409, 3.101, 6.877], [3.18, 10.26, 12.2], [6.904, 7.275, 5.666], [0.434, 2.876, 13.828], [7.658, 8.865, 11.434], [8.52, 2.298, 8.34], [6.308, 1.923, 10.17], [6.304, 7.861, 14.577], [2.857, 6.079, 8.184], [4.705, 8.336, 11.348], [2.29, 6.775, 13.602], [6.086, 9.282, 11.217], [10.236, 5.381, 11.489], [2.23, 8.89, 10.11], [10.346, 3.455, 6.619], [1.143, 9.414, 5.93], [1.816, 2.737, 14.689], [9.017, 9.804, 11.154], [4.306, 6.373, 6.063], [8.108, 4.556, 7.118], [7.948, 8.412, 7.751], [8.141, 2.042, 5.866], [3.654, 7.077, 14.478], [7.987, 2.1, 9.892], [1.412, 10.125, 14.841], [2.024, 4.718, 10.394], [6.352, 4.48, 12.7], [8.178, 8.204, 6.13], [5.241, 6.683, 14.746], [1.36, 10.481, 8.335], [1.685, 6.778, 5.936], [4.152, 3.647, 9.195], [6.116, 9.615, 9.641], [2.249, 7.84, 12.425], [8.206, 0.493, 6.42], [6.148, 6.028, 7.867], [4.415, 0.334, 13.08], [6.993, 0.261, 7.515], [2.829, 3.551, 18.417], [3.106, 8.82, 11.453], [1.627, 2.932, 8.464], [8.802, 3.104, 6.943], [10.035, 9.188, 10.031], [5.395, 8.51, 7.448], [6.852, 3.969, 9.369], [8.75, 3.278, 10.782], [2.132, 5.323, 12.887], [9.749, 0.4, 6.934], [2.838, 5.842, 6.59], [5.515, 3.351, 10.055], [8.77, 4.904, 10.946], [7.665, 5.245, 12.12], [6.639, 9.308, 8.183], [1.596, 1.596, 6.244], [1.169, 4.641, 11.748], [2.412, 4.269, 6.304], [4.786, 8.812, 16.841], [8.525, 0.7, 10.475], [9.667, 7.594, 5.941], [8.064, 9.692, 5.425], [2.665, 4.336, 8.993], [0.899, 9.18, 9.185], [7.376, 5.182, 8.435], [8.45, 5.746, 9.553], [4.162, 1.922, 13.252], [5.33, 4.098, 11.48], [4.993, 6.859, 22.591], [4.662, 8.608, 24.402], [3.514, 10.358, 23.976], [7.471, 5.109, 24.355], [3.668, 6.827, 18.719], [9.916, 8.611, 24.399], [7.514, 10.362, 22.396], [8.507, 1.771, 19.538], [0.85, 1.609, 22.869], [9.257, 7.343, 17.012], [6.107, 5.108, 22.877], [0.971, 1.506, 20.762], [3.517, 3.358, 23.973], [2.219, 5.114, 24.352], [8.219, 4.992, 18.61], [7.52, 6.853, 22.394], [8.994, 4.923, 20.841], [7.406, 10.573, 20.247], [4.99, 3.359, 22.583], [4.988, 10.361, 22.591], [10.241, 6.862, 22.586], [2.218, 1.609, 24.342], [9.915, 5.114, 24.402], [2.316, 10.414, 20.226], [3.662, 8.73, 20.417], [8.77, 6.859, 23.979], [6.105, 1.611, 22.88], [9.913, 1.604, 24.397], [8.768, 3.36, 23.984], [6.327, 1.74, 20.767], [2.265, 3.363, 22.389], [2.011, 3.149, 20.232], [6.554, 5.145, 17.456], [7.52, 3.359, 22.398], [6.078, 10.304, 18.794], [10.241, 3.363, 22.594], [6.15, 3.614, 18.709], [9.876, 0.963, 18.214], [10.234, 10.359, 22.581], [7.474, 8.608, 24.348], [10.153, 5.35, 19.281], [2.265, 10.356, 22.389], [2.269, 6.858, 22.389], [7.536, 3.494, 20.24], [7.521, 6.672, 20.302], [4.659, 1.613, 24.402], [5.048, 8.559, 18.949], [3.517, 6.858, 23.977], [9.561, 2.511, 16.89], [9.894, 10.049, 14.477], [2.352, 7.111, 20.35], [1.102, 6.876, 18.763], [1.356, 5.175, 20.682], [9.327, 8.096, 14.457], [0.856, 5.113, 22.875], [0.506, 5.32, 16.977], [2.221, 8.611, 24.346], [8.87, 9.794, 19.166], [9.319, 7.245, 19.694], [8.768, 10.358, 23.978], [7.471, 1.613, 24.357], [10.209, 8.496, 18.349], [9.923, 1.662, 14.139], [4.661, 5.104, 24.396], [0.854, 8.612, 22.871], [6.103, 8.61, 22.877], [1.135, 8.591, 20.796], [3.416, 1.66, 20.2], [6.327, 5.121, 20.816], [6.456, 1.08, 16.506], [6.376, 6.964, 18.584], [1.3, 1.286, 17.21], [9.552, 6.244, 15.31], [5.721, 3.584, 16.193], [5.112, 6.152, 16.265], [2.619, 6.557, 16.875], [7.829, 5.102, 15.876], [3.454, 10.292, 18.374], [6.492, 9.693, 15.806], [2.738, 10.297, 16.358], [4.834, 1.865, 18.437], [1.194, 3.294, 16.864], [2.927, 4.673, 15.973], [5.427, 5.453, 13.668], [4.553, 10.225, 14.595], [0.856, 10.134, 18.85], [9.833, 9.969, 12.505], [9.593, 10.097, 16.725], [1.243, 6.793, 14.826], [5.781, 10.491, 12.257], [0.344, 3.39, 18.986], [7.867, 10.625, 14.605], [7.966, 2.465, 15.304], [6.508, 8.547, 20.663], [1.75, 8.409, 16.912], [4.262, 3.265, 14.857], [10.138, 4.182, 14.462], [3.703, 1.828, 16.312]]}, "run_times": ["melt and quench of 2 cells with the learned potential PET-MAD, 64 runs (170 atoms): 2,748 to 5,863 s each on 4 vCPUs (AMD EPYC, Intel Xeon).", "r²SCAN relaxation in VASP, 128 runs (170 atoms): 1,240 to 6,112 s each on 16 vCPUs (AMD EPYC, Intel Xeon).", "HSE06 single point in VASP, 4 runs (170 atoms): 1,778 to 3,280 s each on 16 vCPUs (AMD EPYC)."]}